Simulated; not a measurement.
{"formula": "FrYbTe2", "space_group": "R-3m", "property": "magnetic ground state among collinear orders", "method": {"name": "r²SCAN+rVV10", "program": "dft", "known_error": "On compounds of Ce, Yb and the actinides in our tests, it told rightly whether a magnet has a net moment or is an antiferromagnet in 29 of 41, and gave moments to 30 of 43 that have no magnetic order."}, "notes": ["The moments are spins alone, and a site's is that within a sphere whose radius is about 0.4 of its atom's shortest bond.", "The values with spin–orbit coupling rest on a further run, with no atom moved and the spins started along c. All the others leave it out.", "Nearly all the compounds of Fr from which the hull is built are copies of like elements' compounds, so a missing competing phase is likelier than usual.", "r²SCAN binds trivalent Yb too weakly, by about 0.6 eV for each Yb atom beyond its usual error, and divalent YbCl₂ by 0.4, in our tests against measurement. It also puts Yb's filled 4f levels too high, which narrows the gap of a compound of divalent Yb or closes it.", "r²SCAN+rVV10 can give a metal moments that are too large, or that the real one lacks, and can choose the wrong order."], "caution": "Some of these results are doubtful; see the notes after them.", "values": {"magnetic_order": "antiferromagnetic", "kind_of_order_is_decided_in_this_method": true, "net_moment_μB_per_formula_unit": 0.0, "site_moments_μB": {"Yb": [0.55, -0.55]}, "with_spin_orbit": {"sizes_of_spin_moments_μB": {"Yb": 0.46}}, "without_it_on_the_same_k_points": {"sizes_of_spin_moments_μB": {"Yb": 0.55}}, "list_of_orders": [{"order": "the ground state's order (spins opposed in 2/3 of the Yb–Yb pairs at 4.51 Å and 1/3 at 9.35 Å)", "energy_meV_per_magnetic_atom": -6.2}, {"order": "spins opposed in 2/3 of the Yb–Yb pairs at 4.51 Å and 2/3 at 9.35 Å", "energy_meV_per_magnetic_atom": -5.9}, {"order": "spins opposed in none of the Yb–Yb pairs at 4.51 Å and all at 9.35 Å", "energy_meV_per_magnetic_atom": -1.8}, {"order": "parallel spins", "energy_meV_per_magnetic_atom": 0}]}, "structure": {"cell": {"a": 4.514, "c": 26.883}, "sites": [["Fr", "3a", 0, 0, 0], ["Yb", "3b", 0, 0, 0.5], ["Te", "6c", 0, 0, 0.2279]], "relaxed_in": "r²SCAN+rVV10", "starting_structure": "a guess, made by putting other elements into another crystal's structure, with its cell estimated from like compounds, by learned potentials and a fit to DFT's volumes"}, "ground_state": {"method": "r²SCAN+rVV10", "program": "dft", "energy_above_hull_meV_per_atom": 45}, "notes_on_the_results": {"notes": ["By their coarse meshes of k-points, the list's energies can be several meV off.", "Spins are opposed in 2/3 of the Yb–Yb pairs at 4.51 Å. The spins form alternating (101) layers, 3.9 Å apart.", "This is the lowest state found from nine collinear starts. The list's distances and energies, per Yb, are from rougher runs with fewer k-points, on the structure relaxed from parallel spins. With the two compared states relaxed and with the full k-points, this state lies 5.6 meV per Yb below parallel spins. The list leaves out the state without moments, which lies at +102.", "With an open 4f shell on Yb, the crystal may really have a gap: in our tests r²SCAN left none in NaYbS₂, to which HSE06 gave 2.2 eV."]}}